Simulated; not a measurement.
{"formula": "ZrF4", "space_group": "P-1", "property": "spin–orbit splittings at the band edges", "method": {"name": "r²SCAN with spin–orbit coupling", "program": "dft", "known_error": "In our tests on 11 semiconductors with no atom heavier than tellurium, r²SCAN's split-off energies were typically 5% under the measured ones (in Carrier and Wei, arXiv:cond-mat/0403409), while its gaps are usually too narrow, and its spin splittings have had only one test against measurement (Sakano et al., arXiv:1205.3005)."}, "notes": ["The bands, and so the gap, were made self-consistent with spin–orbit coupling, with no atom moved.", "The crystal has an inversion, which with time reversal keeps every level twofold, so no band's spins are split.", "Coordinates of k are in the reciprocal axes of the conventional cell.", "The remaining notes are on the crystal's structure and ground state.", "The gap of a halide in r²SCAN is typically 25 to 35% too narrow, by our tests."], "structure": {"cell": {"a": 4.914, "b": 5.411, "c": 5.541, "alpha": 63.64, "beta": 70.2, "gamma": 83.46}, "sites": [["Zr", "2i", 0.2415, 0.2388, 0.0737], ["F", "1a", 0, 0, 0], ["F", "1b", 0, 0, 0.5], ["F", "2i", 0.0266, 0.4922, 0.7813], ["F", "2i", 0.4323, 0.8235, 0.235], ["F", "2i", 0.469, 0.672, 0.7853]], "relaxed_in": "r²SCAN", "starting_structure": "a calculated one from the Alexandria database"}, "values": {"r²SCAN_gap_without_the_coupling_eV": 6.2, "r²SCAN_gap_with_the_coupling_eV": 6.2, "valence_top_at": "zone-boundary point k = (0, 0.5, 0)", "conduction_bottom_at": "zone-boundary point k = (0.5, 0, 0)", "valence_spin_splitting_meV": 0, "valence_spin_splitting_coefficient_α_eV_Å": 0, "conduction_spin_splitting_meV": 0, "conduction_spin_splitting_coefficient_α_eV_Å": 0}, "ground_state": {"method": "r²SCAN", "program": "dft", "energy_above_hull_meV_per_atom": 45, "magnetic_order": "none"}, "notes_on_the_results": {"notes": ["Without the coupling, neither edge is a threefold level that lies clear of the other bands, so no split-off energy is given.", "The remaining notes are on the crystal's structure and ground state.", "The crystal lies 45 meV per atom above another structure of this formula, a measured one (COD 2019609) in space group P2_1/c."]}, "run_times": {"this_property": ["r²SCAN+SOC single point with band energies (10 atoms, 80 k-points, with a search for the band edges over many further k-points): 11 s on 16 vCPUs (Intel Xeon)."]}}